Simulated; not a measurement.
{"title": "The residual resistivity of ZrN (rock salt) with H on sites of N, 5.8 for each 100 of all its sites, which is 12% of its N sites", "composition, at.%": {"Zr": 50.0, "N": 44.2, "H": 5.8}, "the perfect crystal": "ZrN (rock salt), Fm-3m (225)", "series": ["The residual resistivity of ZrN (rock salt) with H on sites of N", "The residual resistivity of ZrN (rock salt) with defects, about 6 for each 100 of all the crystal's sites", "The residual resistivity of nitrides with H on sites of N, about 6 for each 100 of all the crystal's sites"], "method": "The Kubo–Greenwood formula, summed by our own script on the levels and velocities of plane-wave PAW DFT in VASP 6.6.1, in r²SCAN, PBEsol and LDA, all on structures that PBEsol relaxed at 520 eV on 2×2×2 k-points. Each method has one self-consistent run on each cell, on 8 other inequivalent k-points, at 400 eV, with a Gaussian smearing of 0.1 eV and the PBE PAW datasets H, N and Zr_sv. The runs have no spin, and no moments were tried. A periodic cell conducts perfectly by itself, so each one's conductivity, as a mean over directions, was summed with an added scattering rate η of 0.1 to 0.5 eV (a Lorentzian's half width), and fitted to 1/(ρ + aη) + cη. The result is the cells' mean ρ, and the extrapolation is our own. The atoms are at rest, so it leaves out phonons, as well as grain boundaries, surfaces, spin–orbit coupling and localisation beyond the cell.", "structures found by": "Three supercells of different shapes each had 104 Zr and 104 N sites. In each, 12 random N atoms were replaced by H. Each cell was shaken and relaxed on the learned potential PET-MAD, and PBEsol then relaxed its atoms and its cell. The disorder is frozen in, and wasn't annealed. We didn't calculate whether the crystal would hold so much, or would hold it in this form, so a real film may instead have other defects, clusters or a second phase.", "our tests": "We compared about 680 of our results with about 3 defects for each 100 sites, in PBEsol, with the dilute limit by another method and program, which they needn't match exactly. In hosts with ample carriers, about 530 defects with no spin gave a median of 0.99 times that limit, with four fifths between 0.78 and 1.22 times, and all between 0.3 and 2.5. Another 70 weak scatterers, whose limit is under 5 µΩ·cm, gave 0.8 to 2.3 times, and 34 that were run with spin 0.2 to 1.9. In semimetals and other hosts with few carriers, 46 gave 0.1 to 3.3 times. That leaves out the cases that we call unresolved and ten whose guests lay in another place, and no larger amount was compared. The functionals share these errors, so their spread is no bound on them.", "lab check": "This method narrowly passed its lab check on crystals. r²SCAN (or PBEsol, for three with moments) was off by a factor of 1.32 on average, where our limit for passing is 1.35, against the measured residual resistivities of 21 crystals with 2 to 26% of vacancies or solutes. It gave 0.6 to 1.3 times the measured value, but 3.5 times for one nitride whose perfect crystal is unstable. It put in the right order all ten pairs that differ only in amount, and whose measured values differ by over 20%. None had interstitials or exchanged atoms, and none was of NiAl, TiN, Ru, Mo, Rh or Ir.", "results": {"r²SCAN": {"the residual resistivity, in µΩ·cm": 66.3, "the same from each cell alone, µΩ·cm": [72.6, 64.1, 62.1], "the same from η of 0.2 to 0.6 eV, µΩ·cm": 68.6, "the same for the perfect crystal, which should give zero, µΩ·cm": 0.1, "states at the Fermi level, per eV and atom": 0.32, "the perfect crystal's states there": 0.31}, "PBEsol": {"the residual resistivity, in µΩ·cm": 65.7, "the same from each cell alone, µΩ·cm": [73.4, 64.0, 59.8], "the same from η of 0.2 to 0.6 eV, µΩ·cm": 68.0, "the same for the perfect crystal, which should give zero, µΩ·cm": 0.1, "states at the Fermi level, per eV and atom": 0.33, "the perfect crystal's states there": 0.32}, "LDA": {"the residual resistivity, in µΩ·cm": 65.6, "the same from each cell alone, µΩ·cm": [73.2, 64.0, 59.5], "the same from η of 0.2 to 0.6 eV, µΩ·cm": 67.9, "the same for the perfect crystal, which should give zero, µΩ·cm": 0.1, "states at the Fermi level, per eV and atom": 0.33, "the perfect crystal's states there": 0.32}}, "the methods' range, as % of their mean": 1, "the resistivity over the number of defects for each 100 of all the sites, µΩ·cm": {"r²SCAN": 11, "PBEsol": 11, "LDA": 11}, "each element's rough share of the states at the Fermi level within the atoms' spheres, in r²SCAN, %": {"Zr": 85, "N": 15, "H": 0}, "the relaxed cells, in PBEsol": {"density, g/cm³": 7.29, "the perfect crystal's density, g/cm³": 7.4, "swelling over the perfect crystal with as many sites, % by volume (unsure by 0.5 points or more)": 0.0, "the largest principal strain of any cell against the perfect crystal, at equal volumes, % (unsure by up to 2 points)": 0.2, "rms move of the atoms from their sites, Å": 0.03, "shortest and typical distance from an atom of the first element to the nearest of the second, Å": {"H–H": [3.19, 3.24], "H–N": [3.18, 3.2], "H–Zr": [2.21, 2.26], "N–N": [3.17, 3.2], "N–Zr": [2.2, 2.25], "Zr–Zr": [3.1, 3.17]}}, "the first cell": {"vectors, Å": [[6.828, -9.109, 6.824], [-11.376, -6.827, 0.003], [4.559, -6.837, -11.386]], "atoms, Å": [["H", 6.83, -15.94, -2.28], ["H", -6.82, -11.38, -6.87], ["H", 2.25, -6.82, -2.29], ["H", 0.0, -11.35, -0.01], ["H", 4.55, -11.39, 4.55], ["H", -2.26, -6.8, -2.29], ["H", -0.02, -6.85, -0.01], ["H", 0.0, -9.11, 2.27], ["H", 4.56, -6.83, 4.55], ["H", 0.01, -20.49, -4.53], ["H", -4.52, -6.84, 0.0], ["H", -2.27, -15.98, -6.83], ["N", -2.28, -18.21, -4.54], ["N", -2.28, -9.13, -9.12], ["N", 9.1, -13.66, -2.29], ["N", 0.02, -18.2, -2.29], ["N", 2.29, -11.38, -6.84], ["N", 4.56, -9.12, -6.83], ["N", -4.54, -13.66, -6.83], ["N", 0.02, -15.95, -4.56], ["N", 2.3, -13.66, -4.57], ["N", 4.56, -11.38, -4.55], ["N", -4.55, -15.95, -4.56], ["N", 2.28, -15.94, -2.27], ["N", 4.55, -13.65, -2.29], ["N", 6.83, -11.38, -2.28], ["N", -2.27, -15.95, -2.27], ["N", -4.54, -9.1, -6.82], ["N", 4.56, -15.95, 0.0], ["N", 6.83, -13.65, 0.01], ["N", -2.28, -18.21, -0.02], ["N", -2.27, -11.38, -6.83], ["N", 0.0, -9.13, -6.81], ["N", 2.28, -6.84, -6.84], ["N", -2.28, -13.65, -4.55], ["N", 0.0, -11.39, -4.56], ["N", 2.28, -9.12, -4.57], ["N", 4.58, -6.83, -4.55], ["N", -4.54, -11.39, -4.56], ["N", 0.01, -13.68, -2.3], ["N", 2.29, -11.38, -2.28], ["N", 4.56, -9.13, -2.28], ["N", -4.53, -13.66, -2.27], ["N", 0.01, -15.95, 0.0], ["N", 2.3, -13.68, 0.01], ["N", 4.56, -11.38, 0.0], ["N", -4.56, -15.94, 0.0], ["N", -4.56, -6.83, -4.56], ["N", 4.56, -13.67, 2.27], ["N", 6.83, -11.39, 2.27], ["N", -2.27, -15.95, 2.27], ["N", -2.27, -9.13, -4.56], ["N", 0.01, -6.83, -4.55], ["N", 2.27, -4.55, -4.56], ["N", -6.82, -9.1, -4.53], ["N", -2.28, -11.38, -2.28], ["N", 0.0, -9.12, -2.3], ["N", -6.81, -11.37, -2.26], ["N", -2.29, -13.67, 0.0], ["N", 2.29, -9.12, 0.01], ["N", 4.57, -6.83, 0.01], ["N", -4.54, -11.38, 0.0], ["N", 0.01, -13.68, 2.28], ["N", 2.28, -11.39, 2.27], ["N", 4.56, -9.11, 2.26], ["N", -4.54, -13.66, 2.26], ["N", -6.84, -6.83, -2.27], ["N", 2.26, -13.66, 4.54], ["N", -4.53, -15.95, 4.54], ["N", -4.55, -9.13, -2.29], ["N", 0.0, -4.54, -2.29], ["N", -9.1, -9.1, -2.27], ["N", -2.27, -9.12, 0.0], ["N", 2.28, -4.54, 0.01], ["N", -6.83, -9.12, -0.01], ["N", -2.29, -11.38, 2.29], ["N", 2.28, -6.83, 2.28], ["N", -6.82, -11.37, 2.26], ["N", -2.26, -13.66, 4.53], ["N", 0.0, -11.4, 4.55], ["N", 2.28, -9.11, 4.54], ["N", 0.02, -18.21, -6.84], ["N", -6.83, -4.54, 0.0], ["N", 6.83, -18.23, -4.57], ["N", 9.11, -15.95, -4.55], ["N", -2.27, -4.54, 0.01], ["N", 0.0, -2.27, 0.0], ["N", -9.11, -6.84, 0.0], ["N", -4.54, -9.12, 2.28], ["N", -2.28, -6.82, 2.28], ["N", 0.01, -4.54, 2.28], ["N", -4.54, -15.94, -9.1], ["N", 2.28, -15.95, -6.84], ["N", 4.55, -13.65, -6.83], ["N", 6.83, -11.38, -6.85], ["N", 2.29, -18.21, -4.56], ["N", 4.56, -15.95, -4.56], ["N", 6.83, -13.66, -4.57], ["N", -2.29, -13.65, -9.1], ["N", 0.0, -11.39, -9.1], ["N", 2.29, -9.12, -9.1], ["N", 4.58, -6.85, -9.11], ["N", -4.53, -11.39, -9.1], ["N", 0.02, -13.65, -6.82], ["Zr", 6.79, -13.67, -6.84], ["Zr", 2.31, -20.49, -4.55], ["Zr", 4.57, -18.22, -4.55], ["Zr", 6.86, -15.94, -4.63], ["Zr", 9.05, -13.67, -4.53], ["Zr", 0.0, -13.67, -9.05], ["Zr", 2.28, -11.41, -9.14], ["Zr", 4.56, -9.11, -9.12], ["Zr", -2.26, -18.22, -6.83], ["Zr", 0.06, -15.94, -6.84], ["Zr", 2.28, -13.68, -6.85], ["Zr", 4.57, -11.39, -6.83], ["Zr", -0.02, -18.18, -4.58], ["Zr", 2.28, -15.95, -4.55], ["Zr", 4.58, -13.68, -4.55], ["Zr", 6.86, -11.4, -4.58], ["Zr", 0.0, -20.5, -2.28], ["Zr", 2.28, -18.24, -2.28], ["Zr", 4.53, -15.94, -2.29], ["Zr", 6.84, -13.62, -2.29], ["Zr", -4.55, -13.65, -9.1], ["Zr", -2.27, -11.4, -9.12], ["Zr", 0.01, -9.16, -9.11], ["Zr", 2.35, -6.81, -9.12], ["Zr", -4.57, -15.93, -6.83], ["Zr", -2.26, -13.62, -6.84], ["Zr", 0.02, -11.39, -6.84], ["Zr", 2.27, -9.09, -6.84], ["Zr", 4.55, -6.88, -6.82], ["Zr", -2.26, -15.94, -4.51], ["Zr", 0.0, -13.67, -4.55], ["Zr", 2.28, -11.38, -4.54], ["Zr", 4.55, -9.08, -4.55], ["Zr", -2.24, -18.25, -2.29], ["Zr", 0.0, -15.95, -2.28], ["Zr", 2.27, -13.66, -2.27], ["Zr", 4.54, -11.39, -2.29], ["Zr", 0.01, -18.2, 0.01], ["Zr", 2.29, -15.94, 0.0], ["Zr", 4.55, -13.68, -0.01], ["Zr", 6.85, -11.4, 0.01], ["Zr", -4.51, -11.39, -6.83], ["Zr", -2.27, -9.1, -6.84], ["Zr", 0.01, -6.83, -6.79], ["Zr", 2.23, -4.57, -6.82], ["Zr", -4.55, -13.67, -4.56], ["Zr", -2.28, -11.39, -4.55], ["Zr", 0.0, -9.09, -4.53], ["Zr", 2.3, -6.83, -4.61], ["Zr", -4.55, -15.93, -2.3], ["Zr", -2.25, -13.66, -2.27], ["Zr", 0.01, -11.4, -2.31], ["Zr", 2.27, -9.15, -2.26], ["Zr", 4.6, -6.84, -2.3], ["Zr", -2.27, -15.94, 0.0], ["Zr", 0.01, -13.7, -0.02], ["Zr", 2.31, -11.38, 0.0], ["Zr", 4.52, -9.1, 0.0], ["Zr", -2.27, -18.24, 2.27], ["Zr", 0.01, -15.94, 2.28], ["Zr", 2.29, -13.65, 2.29], ["Zr", 4.54, -11.39, 2.24], ["Zr", -6.83, -11.39, -4.49], ["Zr", -4.54, -9.11, -4.55], ["Zr", -2.28, -6.84, -4.59], ["Zr", 0.01, -4.57, -4.52], ["Zr", -4.55, -11.37, -2.29], ["Zr", -2.26, -9.15, -2.25], ["Zr", 0.0, -6.83, -2.31], ["Zr", 2.27, -4.53, -2.28], ["Zr", -4.54, -13.67, 0.01], ["Zr", -2.28, -11.38, 0.0], ["Zr", 0.01, -9.08, -0.08], ["Zr", 2.32, -6.83, 0.04], ["Zr", -4.56, -15.93, 2.3], ["Zr", -2.27, -13.65, 2.27], ["Zr", 0.01, -11.43, 2.3], ["Zr", 2.33, -9.1, 2.27], ["Zr", 4.54, -6.83, 2.24], ["Zr", -2.29, -15.91, 4.55], ["Zr", 0.02, -13.67, 4.55], ["Zr", 2.24, -11.39, 4.54], ["Zr", 4.56, -9.09, 4.56], ["Zr", -6.81, -9.1, -2.28], ["Zr", -4.59, -6.84, -2.31], ["Zr", -2.28, -4.59, -2.26], ["Zr", 0.02, -2.28, -2.28], ["Zr", -6.85, -11.39, 0.0], ["Zr", -4.53, -9.13, 0.0], ["Zr", -2.25, -6.84, 0.05], ["Zr", -0.01, -4.52, -0.03], ["Zr", -4.55, -11.37, 2.3], ["Zr", -2.33, -9.09, 2.24], ["Zr", 0.01, -6.78, 2.3], ["Zr", 2.28, -4.57, 2.28], ["Zr", -4.52, -13.66, 4.5], ["Zr", -2.29, -11.4, 4.55], ["Zr", 0.01, -9.1, 4.6], ["Zr", -9.1, -9.12, 0.02], ["Zr", -6.88, -6.83, 0.02], ["Zr", -4.53, -4.51, -0.01], ["Zr", -2.29, -2.27, 0.04], ["Zr", 6.8, -9.14, 6.8], ["Zr", -6.81, -9.1, 2.22]]}, "run_times": ["relaxations with the learned potential PET-MAD, and not DFT, 4 runs (208 atoms): 23 to 28 s each on 4 vCPUs (AMD EPYC).", "PBEsol relaxation, in VASP, 4 runs (208 atoms): 1,912 to 4,362 s each on 32 vCPUs (AMD EPYC, Intel Xeon).", "r²SCAN single point with optical matrix elements, in VASP, 6 runs (208 atoms): 1,809 to 3,166 s each on 32 vCPUs (AMD EPYC, Intel Xeon).", "PBEsol single point with optical matrix elements, in VASP, 6 runs (208 atoms): 1,415 to 2,729 s each on 32 vCPUs (AMD EPYC, Intel Xeon).", "LDA single point with optical matrix elements, in VASP, 6 runs (208 atoms): 1,607 to 2,847 s each on 32 vCPUs (AMD EPYC, Intel Xeon)."]}